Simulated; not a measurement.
{"material": "amorphous SiO₂/largely crystalline HfO₂ with an oxide layer of 50% Dy and 50% Hg", "family": "dipole layers between amorphous silica and largely crystalline hafnia", "design": {"dopant": "Hg", "codopant": "Dy", "share": 50}, "added_cations_1e14_per_cm2": {"Dy": 3.63, "Hg": 3.63}, "method": "Learned potentials made this structure. NEP89 quenched the two films, and PET-MAD relaxed them, and then, with every mass set to 25 u, melted the middle of the stack at 5000 K, held it at 3200 K for 4.5 ps, cooled it to 1400 K in 9 ps and then to 100 K, and relaxed it. r²SCAN in our DFT code at 500 eV (PAW, Γ point, dipole correction) then relaxed it for up to 12 steps, towards 0.12 eV/Å. Atoms tagged 0 stayed where the potentials put them, and those tagged 2 moved as one body. The undoped stacks' and crystalline oxides' values were calculated beforehand in our DFT code, with the same PAW files. A threshold shift is the vacuum step of a blank, which is the same stack with a layer of HfO₂, less this stack's. The learned potential is poor for open 4f shells, so it melted Y in place of Dy, and only the DFT relaxation tells the two apart. There Dy is trivalent, with its 4f electrons held in the core, so their levels are left out of the gap.", "check_against_measurements": "This method missed its check: for six elements, differences between mean shifts were 0.32 V off, where 0.25 was allowed and predicting no change gives 0.44. That supports a large change's direction, and not its size. The other quantities are unchecked. Measured with Dy alone, in other stacks: about −0.25 V from a 1 nm cap, of which an unknown share reached the interface (Van Elshocht et al., Journal of Vacuum Science and Technology B 27, 209, 2009). No measured shift was compared for Hg.", "limits": "There is no silicon channel, gate metal or fixed charge, and the layer was put at the interface by hand. The potentials have no explicit long-range electrostatics. PET-MAD's energies favour large dipoles more than r²SCAN's do, so it probably exaggerates differences between layers. The slab's free faces can set its gap. The melt's height is fixed by an assumed volume for each oxide, which the added thickness mostly repeats.", "note": "This is one small glass. Its step scatters from glass to glass by 0.6 to 1.2 V, depending on the layer, so only the mean of many is a prediction. A state's shares are as our DFT code divides it among the atoms, and another division would give other shares.", "caution": "Some of these results are doubtful; see the notes after them.", "zero_of_the_shifts": "The blank only adds HfO₂ to HfO₂, which should shift nothing, yet its vacuum step lies 0.26 ± 0.05 V from that of the stack with no layer, for an unknown cause. So the zero of these shifts is unsure by about that much, and those from the blank were mostly more negative than the measured ones.", "left_out_of_the_mean_because": "the gap was under 0.2 eV", "r2SCAN": {"vacuum_step_hafnia_less_silica_eV": -0.944, "slab_gap_eV": 0.049, "highest_filled_state_shares": {"O": 0.95, "Si": 0.0, "Hf": 0.04, "Dy": 0.0, "Hg": 0.01}, "lowest_empty_state_shares": {"O": 0.92, "Si": 0.01, "Hf": 0.02, "Dy": 0.0, "Hg": 0.04}, "threshold_shift_V": 0.397, "largest_force_left_eV_per_angstrom": 0.177, "dopants": {"Dy": {"effective_coordination_number": 5.53, "oxygen_bond_angstrom": 2.24, "share_of_its_oxygens_on_Si": 0.25, "share_of_its_oxygens_on_Hf": 0.75}, "Hg": {"effective_coordination_number": 1.92, "oxygen_bond_angstrom": 2.154, "share_of_its_oxygens_on_Si": 0.5, "share_of_its_oxygens_on_Hf": 0.38}}, "Si_O_Si_bridges": 42, "oxygens_on_one_Si": 12, "O_O_bonds": 0}, "structure_from_the_learned_potentials": {"cell_angstrom": [10.5, 10.5, 29.0], "elements": "O O Si Si O O O O O Si O O O Si Si Si O O Si O Si O O Si O Si O Si O O O O O O O Si Si O Si O Si Si Si O O O Si Si O Si O O O O Si O O Si O O O O O O Si O O O O O Si O Hf O O O O Hf Hf Hf O O O O O Hf O Hf O Hf O O O O Hf Hf O O Hf O O O Hf Hf Hf O O O O Hf O O Hf O O Hf Hf O O O O O O O O Hf O Hf O O O O Hf O O O Hf Hf O Hf O O Hf O O O Dy O O Dy Hg O O O O O Hg Dy Hg Dy Hg O", "tags": "010111000101001111101011001110110110000000100001010000011011101101010011221212221111212121112222121211121222112221121122122111121112122122211212111111111111111111", "positions_angstrom": [[4.548, 9.423, 6.241], [9.869, 3.457, 9.315], [1.286, 8.733, 8.85], [0.725, 2.611, 9.694], [4.149, 4.417, 17.684], [4.054, 1.856, 11.094], [8.358, 1.677, 8.411], [8.595, 7.397, 7.704], [8.01, 4.345, 7.516], [4.885, 5.432, 9.928], [7.079, 8.586, 5.751], [0.466, 1.651, 10.99], [4.397, 6.359, 8.628], [4.321, 5.8, 7.131], [3.16, 4.959, 16.471], [4.947, 1.647, 12.508], [8.916, 8.455, 10.289], [7.288, 9.377, 12.675], [7.82, 5.754, 11.106], [0.946, 1.65, 8.393], [9.344, 7.315, 9.196], [2.76, 8.645, 8.162], [5.971, 1.362, 9.632], [2.829, 3.358, 13.988], [8.089, 6.135, 5.525], [7.242, 4.876, 6.172], [3.476, 4.567, 14.937], [4.631, 2.313, 9.642], [5.029, 0.127, 13.134], [6.336, 0.711, 5.269], [5.373, 8.42, 14.36], [1.12, 5.991, 11.224], [6.229, 2.314, 7.308], [8.027, 7.009, 12.129], [8.185, 4.346, 11.797], [0.662, 1.818, 6.782], [0.393, 9.435, 6.175], [3.767, 2.085, 8.243], [6.037, 2.273, 5.711], [2.039, 2.406, 6.206], [8.977, 3.139, 7.98], [6.831, 1.205, 8.309], [0.488, 0.015, 11.444], [0.237, 0.528, 5.876], [6.647, 10.227, 7.688], [4.456, 2.57, 5.57], [3.451, 2.866, 6.825], [8.64, 8.665, 11.981], [1.895, 8.942, 5.733], [2.213, 4.822, 11.216], [9.952, 2.892, 6.697], [6.951, 3.549, 5.199], [3.434, 4.455, 7.108], [9.718, 8.455, 5.582], [8.378, 7.651, 6.117], [5.073, 3.865, 9.537], [1.893, 3.681, 10.044], [3.227, 8.516, 6.588], [9.348, 10.396, 11.661], [3.009, 6.55, 16.675], [6.457, 2.112, 12.31], [3.613, 6.975, 6.261], [3.668, 5.497, 10.967], [6.267, 5.916, 10.566], [6.135, 9.835, 6.19], [8.801, 5.932, 9.816], [0.512, 7.299, 9.026], [9.757, 8.435, 13.171], [0.296, 9.447, 7.788], [5.799, 5.492, 6.565], [6.252, 9.775, 13.844], [1.204, 9.627, 10.236], [1.456, 0.122, 22.271], [5.291, 8.876, 21.792], [9.588, 0.073, 15.711], [0.088, 0.125, 23.744], [1.193, 7.102, 20.207], [9.293, 1.871, 23.371], [1.455, 7.122, 22.27], [9.293, 8.87, 23.374], [8.358, 6.989, 16.424], [6.446, 1.634, 17.884], [1.262, 3.71, 20.054], [10.163, 4.979, 14.68], [5.336, 7.124, 23.75], [10.119, 6.184, 16.238], [8.148, 0.121, 23.8], [7.83, 0.101, 17.018], [2.568, 1.872, 21.988], [10.317, 5.416, 19.712], [1.045, 1.846, 18.008], [2.27, 4.063, 12.634], [0.089, 7.124, 23.745], [8.148, 3.622, 23.798], [4.04, 8.87, 23.375], [6.705, 7.122, 22.276], [3.571, 1.361, 18.631], [0.041, 5.377, 21.787], [0.302, 9.485, 14.604], [7.816, 1.872, 21.988], [6.859, 10.413, 15.2], [0.844, 8.871, 18.158], [7.561, 7.38, 18.199], [1.456, 3.622, 22.271], [10.051, 9.015, 19.703], [8.147, 7.121, 23.801], [5.336, 0.123, 23.749], [7.817, 5.373, 21.987], [0.622, 7.715, 15.393], [5.369, 1.866, 19.589], [7.819, 8.871, 21.988], [5.337, 3.623, 23.75], [4.04, 5.371, 23.376], [4.045, 3.565, 19.997], [9.232, 3.682, 19.704], [4.041, 1.87, 23.377], [5.211, 5.276, 19.568], [6.626, 5.507, 18.11], [0.041, 8.876, 21.788], [5.29, 5.376, 21.793], [9.098, 7.049, 19.604], [0.088, 3.623, 23.743], [2.895, 3.622, 23.798], [9.004, 1.661, 17.781], [0.662, 6.054, 18.004], [10.142, 1.812, 19.598], [9.136, 0.231, 20.146], [6.705, 0.121, 22.277], [6.121, 0.149, 20.216], [3.38, 9.083, 18.301], [1.197, 0.13, 20.021], [2.896, 0.121, 23.799], [2.26, 7.344, 18.399], [0.041, 1.876, 21.786], [2.569, 8.872, 21.984], [8.816, 2.543, 14.259], [9.292, 5.371, 23.373], [6.704, 3.622, 22.276], [5.289, 1.877, 21.792], [2.613, 3.194, 18.626], [6.422, 7.086, 20.118], [2.895, 7.121, 23.798], [2.031, 0.02, 18.013], [2.568, 5.372, 21.986], [8.735, 9.177, 18.136], [6.533, 3.545, 20.06], [7.721, 3.529, 18.07], [1.176, 10.311, 12.886], [9.37, 4.348, 16.982], [8.529, 2.168, 12.175], [0.101, 5.953, 12.964], [6.314, 8.868, 17.769], [1.857, 4.066, 16.913], [1.666, 2.524, 14.668], [3.845, 6.74, 19.477], [2.033, 10.132, 15.934], [3.685, 9.192, 15.254], [10.418, 2.688, 15.888], [7.632, 4.28, 14.389], [5.087, 8.797, 19.581], [6.357, 6.485, 14.5], [4.139, 2.49, 13.611]]}, "structure_after_r2SCAN": {"cell_angstrom": [10.5, 10.5, 29.0], "elements": "O O Si Si O O O O O Si O O O Si Si Si O O Si O Si O O Si O Si O Si O O O O O O O Si Si O Si O Si Si Si O O O Si Si O Si O O O O Si O O Si O O O O O O Si O O O O O Si O Hf O O O O Hf Hf Hf O O O O O Hf O Hf O Hf O O O O Hf Hf O O Hf O O O Hf Hf Hf O O O O Hf O O Hf O O Hf Hf O O O O O O O O Hf O Hf O O O O Hf O O O Hf Hf O Hf O O Hf O O O Dy O O Dy Hg O O O O O Hg Dy Hg Dy Hg O", "tags": "010111000101001111101011001110110110000000100001010000011011101101010011221212221111212121112222121211121222112221121122122111121112122122211212111111111111111111", "positions_angstrom": [[4.548, 9.423, 6.241], [9.851, 3.469, 9.31], [1.286, 8.733, 8.85], [0.728, 2.651, 9.64], [3.843, 4.494, 17.256], [3.95, 1.904, 10.988], [8.358, 1.677, 8.411], [8.595, 7.397, 7.704], [8.01, 4.345, 7.516], [4.892, 5.436, 9.9], [7.079, 8.586, 5.751], [0.482, 1.714, 10.942], [4.397, 6.359, 8.628], [4.321, 5.8, 7.131], [2.894, 5.065, 16.035], [4.752, 1.572, 12.398], [8.815, 8.432, 10.178], [7.143, 9.291, 12.376], [7.798, 5.703, 11.021], [0.946, 1.65, 8.393], [9.352, 7.282, 9.149], [2.76, 8.645, 8.162], [5.998, 1.398, 9.655], [2.615, 3.196, 13.786], [8.089, 6.135, 5.525], [7.242, 4.876, 6.172], [3.266, 4.514, 14.567], [4.643, 2.345, 9.595], [4.848, -0.026, 12.712], [6.336, 0.711, 5.269], [5.184, 8.333, 14.052], [1.165, 5.966, 11.219], [6.229, 2.314, 7.308], [8.057, 6.918, 12.09], [8.063, 4.25, 11.653], [0.662, 1.818, 6.782], [0.393, 9.435, 6.175], [3.767, 2.085, 8.243], [6.037, 2.273, 5.711], [2.039, 2.406, 6.206], [8.977, 3.139, 7.98], [6.831, 1.205, 8.309], [0.413, 0.083, 11.329], [0.237, 0.528, 5.876], [6.647, 10.227, 7.688], [4.456, 2.57, 5.57], [3.451, 2.866, 6.825], [8.513, 8.57, 11.805], [1.895, 8.942, 5.733], [2.23, 4.771, 11.082], [9.952, 2.892, 6.697], [6.951, 3.549, 5.199], [3.434, 4.455, 7.108], [9.718, 8.455, 5.582], [8.378, 7.651, 6.117], [5.13, 3.881, 9.501], [1.901, 3.751, 9.83], [3.227, 8.516, 6.588], [9.265, 10.488, 11.48], [2.83, 6.664, 16.176], [6.244, 2.144, 12.368], [3.613, 6.975, 6.261], [3.697, 5.442, 10.974], [6.266, 5.974, 10.512], [6.135, 9.835, 6.19], [8.841, 5.896, 9.79], [0.512, 7.299, 9.026], [9.709, 8.548, 12.9], [0.296, 9.447, 7.788], [5.799, 5.492, 6.565], [6.038, 9.666, 13.491], [1.172, 9.642, 10.21], [1.049, 0.216, 21.737], [4.884, 8.97, 21.258], [9.282, 0.1, 15.364], [-0.32, 0.22, 23.21], [0.781, 7.292, 19.657], [8.886, 1.965, 22.838], [1.048, 7.216, 21.736], [8.886, 8.964, 22.84], [7.955, 7.105, 15.897], [6.103, 1.737, 17.403], [0.85, 3.83, 19.505], [9.743, 4.888, 14.48], [4.929, 7.219, 23.216], [9.739, 6.303, 15.847], [7.74, 0.215, 23.266], [7.46, 0.224, 16.589], [2.161, 1.966, 21.454], [9.919, 5.391, 19.076], [0.701, 1.967, 17.537], [2.158, 3.796, 12.36], [-0.319, 7.219, 23.211], [7.74, 3.716, 23.264], [3.633, 8.964, 22.841], [6.297, 7.216, 21.742], [3.226, 1.483, 18.138], [-0.367, 5.472, 21.253], [0.15, 9.57, 14.397], [7.409, 1.966, 21.454], [6.584, 10.444, 14.789], [0.52, 9.003, 17.611], [7.176, 7.446, 17.724], [1.048, 3.716, 21.737], [9.779, 8.979, 19.183], [7.74, 7.215, 23.267], [4.929, 0.218, 23.215], [7.409, 5.467, 21.453], [0.411, 7.722, 15.061], [4.98, 1.971, 19.1], [7.411, 8.965, 21.454], [4.929, 3.718, 23.216], [3.633, 5.465, 22.842], [3.633, 3.675, 19.555], [8.784, 3.669, 19.359], [3.634, 1.965, 22.843], [4.814, 5.378, 19.077], [6.24, 5.617, 17.577], [-0.366, 8.97, 21.254], [4.883, 5.471, 21.259], [8.736, 7.09, 19.015], [-0.32, 3.717, 23.209], [2.488, 3.717, 23.264], [8.659, 1.838, 17.277], [0.413, 6.248, 17.491], [9.759, 1.889, 19.113], [8.751, 0.23, 19.529], [6.298, 0.215, 21.743], [5.776, 0.257, 19.677], [3.058, 9.216, 17.812], [0.812, 0.219, 19.519], [2.488, 0.216, 23.265], [1.95, 7.473, 17.887], [-0.367, 1.971, 21.252], [2.162, 8.966, 21.45], [8.561, 2.445, 14.061], [8.885, 5.466, 22.839], [6.297, 3.716, 21.742], [4.882, 1.971, 21.258], [2.265, 3.311, 18.163], [6.048, 7.191, 19.566], [2.488, 7.216, 23.264], [1.715, 0.152, 17.561], [2.161, 5.466, 21.452], [8.455, 9.241, 17.589], [6.119, 3.661, 19.522], [7.324, 3.642, 17.662], [1.084, 10.391, 12.778], [9.186, 4.65, 17.053], [8.319, 2.074, 11.954], [0.041, 5.58, 12.79], [6.045, 9.065, 17.323], [1.538, 4.25, 16.472], [1.372, 2.496, 14.471], [3.476, 6.849, 18.995], [1.852, 10.184, 15.524], [3.478, 9.16, 14.878], [10.133, 2.886, 15.643], [7.075, 4.007, 14.07], [4.734, 8.911, 19.095], [6.029, 6.341, 14.298], [3.876, 2.203, 13.592]]}, "notes_on_the_results": {"known_limit": "Where our DFT code holds a lanthanide's 4f shell in the core, it uses pslibrary's PAW files with an added f projector. That projector was set by agreement with VASP, so a repeat in VASP isn't wholly independent. "}, "run_times": ["melt and quench of 2 cells with the learned potential PET-MAD, 64 runs (162 atoms): 2,277 to 5,205 s each on 4 vCPUs (AMD EPYC, Intel Xeon).", "r²SCAN relaxation in our DFT code, 122 runs (162 atoms): 187 to 1,549 s each on 16 vCPUs (AMD EPYC, Intel Xeon).", "HSE06 single point in our DFT code, 3 runs (162 atoms): 560 to 1,473 s each on 16 vCPUs (AMD EPYC, Intel Xeon)."]}